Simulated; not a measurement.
{"formula": "C10H10Na2O8S2", "space_group": "P2_1/c", "property": "point defect", "of": {"defect": "S vacancy"}, "method": {"name": "r²SCAN+rVV10 supercell at one k-point, searched from several starting structures in PBEsol, corrected for its size, and set against HSE06's band edges", "program": "VASP 6.6.1, with our DFT code for the band edges and the permittivity, and pydefect 0.10.1 for the correction", "known_error": "Seven anion vacancies' levels were 0.6 eV from measured ones on average; formation energies were 0.5 eV off for Schottky and Frenkel pairs, nearly all in halides, and a like calculation of neutral oxygen vacancies was 0.8 eV off."}, "notes": ["Charges from +2 to −2 were calculated, in a supercell of 128 atoms whose images lie 11.0 Å apart. There, at one mean-value k-point, away from Γ, VASP relaxed 18 defect structures with PBEsol, and then, with r²SCAN+rVV10, the best at each charge that the defect held. A relaxation stops, often at its first step in the second functional, once it is predicted to gain under 4 meV more in the first or 8 meV in the second, and that gain is counted. One that runs out of steps may have up to 50 meV left. The size correction (after Kumagai and Oba) uses a static permittivity of 3.8 to 4.8 by axis.", "Each charge's spin was chosen at a k-point that splits degenerate levels, and in PBEsol unless another came close there, so a higher one may be the true one. Only the nearest neighbours are listed, so longer bonds may be left out.", "The remaining notes are on the crystal's structure and ground state.", "The gap in r²SCAN+rVV10 is typically 20 to 30% too narrow, by our tests."], "caution": "Some of these results are doubtful; see the notes after them.", "values": {"stable_charges": null, "transition_levels": null, "formation_energy_with_fermi_level_at_valence_band_top_eV": null, "formation_energy_with_fermi_level_in_mid_gap_eV": null}, "structure": {"cell": {"a": 11.388, "b": 5.481, "c": 10.557, "beta": 97.23}, "sites": [["Na", "4e", 0.0874, 0.0976, 0.1599], ["H", "4e", 0.1227, 0.1456, 0.8806], ["H", "4e", 0.1336, 0.5798, 0.2943], ["H", "4e", 0.3156, 0.237, 0.8662], ["H", "4e", 0.3201, 0.5635, 0.6419], ["H", "4e", 0.4674, -0.0196, 0.7919], ["C", "4e", 0.3529, 0.6298, 0.0273], ["C", "4e", 0.3865, 0.6787, 0.6076], ["C", "4e", 0.4077, 0.2232, 0.3968], ["C", "4e", 0.4385, 0.0247, 0.4802], ["C", "4e", 0.4929, 0.1326, 0.8545], ["O", "4e", 0.0922, 0.0752, 0.7979], ["O", "4e", 0.1351, 0.7354, 0.5424], ["O", "4e", 0.1745, 0.1692, 0.5173], ["O", "4e", 0.1833, 0.6077, 0.8395], ["S", "4e", 0.1994, 0.5813, 0.9792]], "relaxed_in": "r²SCAN+rVV10", "starting_structure": "a measured one from the Crystallography Open Database"}, "ground_state": {"method": "r²SCAN+rVV10", "program": "our DFT code", "energy_above_hull_meV_per_atom": 147, "magnetic_order": "none"}, "notes_on_the_results": {"notes": ["The band edges are HSE06's, by our DFT code, 3.7 eV apart. Aligned by the mean electrostatic potential, HSE06's valence-band top lies 0.34 eV below r²SCAN+rVV10's, and its conduction-band bottom 0.34 eV above r²SCAN+rVV10's, whose gap is 3.07 eV with the supercell's settings. Unless it is said below, a deep level stays put while those edges move, so its depth changes by that edge's shift.", "The defect's levels aren't settled, since at a charge of +2 and −2 a run didn't finish or didn't settle.", "The study goes on without counting those runs of the defect, so none of the numbers below is settled. That leaves no calculated state at a charge of −2, though one there may be stable. It may lie far lower, so any formation energy below may be far too high, and any charge beyond those that were calculated is a guess. As the Fermi level rises through the gap, the defect's charge goes from +1 to 0, then −1. (+1/0) lies 1.02 eV above the valence-band top and 2.73 eV below the conduction-band bottom. (0/−1) lies 2.99 eV above the valence-band top and 0.75 eV below the conduction-band bottom.", "At a charge of 0, with two unpaired electrons and 72% of the atoms' spin on two O, one O atom nearby moves 2.6 Å, into the empty site, and then has 1 O at 1.27 Å, and 4 atoms have between them formed 1 O–O bond of 1.27 Å and 1 C–O bond of 1.29 Å. At a charge of −1, with one unpaired electron and 93% of the atoms' spin on two O, one O atom nearby moves 2.9 Å, into the empty site, and then has 1 O at 1.35 Å, and 4 atoms have between them formed 1 C–O bond of 1.30 Å and 1 O–O bond of 1.35 Å. At a charge of +1, with one unpaired electron and 64% of the atoms' spin on two O, one O atom nearby moves 2.4 Å, into the empty site, and then has 1 O at 1.24 Å, and 4 atoms have between them formed 1 O–O bond of 1.24 Å and 1 C–O bond of 1.26 Å.", "Formation energy, not settled: 5.28 eV with the Fermi level in mid-gap (4.26 eV at the valence-band top and 4.53 eV at the conduction-band bottom), with a chemical potential, counted from the element at 0 K, of 0.00 eV for S, in equilibrium with elemental S, solid H₂O from the Materials Project, solid Na₂SO₄ from the Materials Project and solid Na₂S·9H₂O. By these energies the crystal can't form from H₂ and O₂ at 1000 K and 1 bar (−0.71 eV for H and −1.10 eV for O), so, of the growths that its competing phases allow, the one that needs the least of those gases is taken, whether or not it is the best. These energies put the crystal 147 meV per atom above its competing phases of other formulas, so it is taken as level with them, which narrows the chemical potentials' range or fixes them.", "At a charge of +1 the defect can capture an electron from the conduction-band bottom, which frees 2.73 eV. Its luminescence isn't settled, since its levels aren't, so these numbers are only for information. The atoms then move, by 2.6 amu^½ Å in mass-weighted distance, and give 0.52 eV to phonons, so the emission peaks at 2.20 eV. Of that relaxation, 0.25 eV is the correction for the cell's size, mostly for the ions' polarisation beyond it. The motion and its forces are only those within the cell. By the forces that set off that motion, the phonons' mean energy is 108 meV, and so the Huang–Rhys factor is 4.8. That makes the band 0.56 eV wide at half its height in the cold, and 0.57 eV at 300 K. The two states' parabolas cross 2.3 eV up, which is the classical barrier to capture without light. Any error in HSE06's gap passes into these energies.", "At a charge of +2 and −2 at least one starting structure didn't settle, or rearranged the whole cell, and is left out.", "The remaining notes are on the crystal's structure and ground state.", "Its volume ends 5% smaller than in the measured structure from which it began."]}, "run_times": {"this_property": ["Our DFT code, r²SCAN single point, 2 runs (64 atoms): 9 s (16 k-points) and 17 s (72 k-points) on 16 vCPUs (AMD EPYC).", "Our DFT code, r²SCAN single point with band energies, 3 runs (64 atoms): from 10 s (36 k-points, bands at 4 k-points) to 37 s (16 k-points, bands at 67 k-points) on 16 vCPUs (AMD EPYC), summing to 62 s.", "Our DFT code, HSE06 single point with band energies (64 atoms, 8 k-points, bands at 1 k-point): 1.8 min on 32 vCPUs (Intel Xeon).", "Our DFT code, r²SCAN DFPT Γ-point phonons, permittivity and Born charges with their ground state (64 atoms, 16 k-points, further k-points of its own for the field's response): 2.8 min on 16 vCPUs (AMD EPYC).", "pydefect, finite-size charge corrections, 11 runs: 2 to 4 s each on 4 vCPUs, summing to 31 s.", "Its runs, timed or not, include those on the perfect crystal, and any on an element, but not those behind its hull of competing phases."]}}